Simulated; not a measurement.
{"formula": "Ba2ZrSe4", "space_group": "P2_1/m", "property": "relaxed structure and formation energy", "method": {"name": "r²SCAN+rVV10", "program": "dft"}, "notes": ["A learned potential took the relaxation's first steps, and DFT finished it. No distortion of lower symmetry was looked for, except any that an order of spins or orbitals brings, so the crystal may be unstable against one.", "The hull is built from a list of measured and predicted phases of these elements, in the same method. Most of those were relaxed by a learned potential and then loosely by DFT, which in a few left the potential's cell as it was.", "In our tests the cohesive energies of 22 transition metals missed by 0.4 eV per atom on average, and a compound carries its elements' errors in proportion.", "A label such as Ba1 counts that element's sites, in the structure's order.", "The formation energy is relative to bcc Ba, ω-Zr (lower in r²SCAN+rVV10 than its usual form) and trigonal Se.", "The gap in r²SCAN+rVV10 is typically 20 to 30% too narrow, by our tests."], "structure": {"cell": {"a": 7.429, "b": 7.198, "c": 9.171, "beta": 108.77}, "sites": [["Ba", "2e", 0.213, 0.25, 0.0503], ["Ba", "2e", 0.2724, 0.25, 0.5678], ["Zr", "2e", 0.7715, 0.25, 0.2004], ["Se", "2e", 0.572, 0.25, 0.376], ["Se", "2e", 0.5921, 0.25, 0.9168], ["Se", "4f", 0.0061, 0.5118, 0.2648]], "relaxed_in": "r²SCAN+rVV10", "before_relaxation": {"source": "a calculated one from the Alexandria database", "space_group": "P2_1/m", "cell": {"a": 7.567, "b": 7.333, "c": 9.245, "beta": 108.5}, "sites": [["Ba", "2e", 0.2137, 0.25, 0.0506], ["Ba", "2e", 0.2687, 0.25, 0.5668], ["Zr", "2e", 0.7681, 0.25, 0.1991], ["Se", "2e", 0.5692, 0.25, 0.3739], ["Se", "2e", 0.5872, 0.25, 0.9177], ["Se", "4f", 0.0002, 0.5103, 0.2626]]}}, "values": {"formation_energy_eV_per_atom": -1.999, "energy_above_hull_meV_per_atom": 96, "cohesive_energy_eV_per_atom": 5.03, "band_gap_eV": 2.31, "gap_is_direct": true, "least_direct_gap_eV": 2.31, "density_g_per_cm3": 4.88, "volume_Å3_per_atom": 33.17, "magnetic_order": "none", "dimensions_of_bonding": 3, "is_polar": false, "nearest_neighbours_Å": {"Zr–Se": 2.51, "Ba–Se": 3.25}, "neighbours": {"Ba1": "8 Se (6 at 3.30 to 3.42 and 2 at 3.85 Å) [1 more Se at 4.38 Å]", "Ba2": "8 Se at 3.25 to 3.76 Å", "Zr": "4 Se (3 at 2.51 and 1 at 2.52 Å) [ZrSe₄ tetrahedron, angles 98 to 116°]", "Se1": "1 Zr at 2.52 Å and 4 Ba (1 at 3.25, 1 at 3.30 and 2 at 3.76 Å)", "Se2": "1 Zr at 2.51 Å and 4 Ba (1 at 3.32, 1 at 3.41 and 2 at 3.85 Å)", "Se3": "1 Zr at 2.51 Å and 4 Ba (1 at 3.30, 2 at 3.41 and 1 at 3.42 Å)"}, "shortest_distances_of_other_pairs_Å": {"Ba–Zr": 3.93}, "lowest_mixture_of_other_formulas": [{"formula": "Ba4ZrSe6", "space_group": "R-3c", "share_of_atoms": 0.524, "formation_energy_eV_per_atom": -2.215, "structure_is_by_analogy": true}, {"formula": "BaZrSe3", "space_group": "Pnma", "share_of_atoms": 0.476, "formation_energy_eV_per_atom": -1.963, "structure_is_from": "the Materials Project"}], "energy_above_that_mixture_meV_per_atom": 96}, "notes_on_the_results": {"notes": ["Through its 8 Se, Ba1 shares faces with 2 Ba, edges with 6 Ba and 4 Zr, and corners with 6 Ba. Through its 8 Se, Ba2 shares faces with 2 Ba, edges with 6 Ba and 3 Zr, and corners with 6 Ba and 2 Zr. Through its 4 Se, Zr shares edges with 7 Ba, and corners with 2 Ba.", "Another structure of this formula, one built by analogy with a form of Ba₂ZrS₄, in space group I4/mmm, lies 49 meV per atom below the crystal. That structure has a formation energy of −2.048 eV per atom and 31.3 Å³ per atom, and is listed with 7 atoms in its primitive cell. On its own mesh of k-points, that structure's gap is 0.6 eV in r²SCAN+rVV10 (a full calculation, which looks between those k-points, may find it up to 1 eV narrower, or closed).", "No moments survive from a start with parallel spins.", "The band gap is direct, at the zone-boundary point k = (0.5, 0, 0). Here k is in the reciprocal axes of the conventional cell."], "on_the_method": {"known_error": "On compounds with a large volume per atom in our tests, it missed measured formation enthalpies by 0.06 eV per atom and volumes by 1.7% on average. Its competing phases and elements may have used any of our builds. Put on one zero, their energies agreed within 0.13 meV per atom in nine of ten, but about one magnetic run in fifty ended in another state."}}, "run_times": {"relaxation_and_ground_state": ["The learned potential PET-MAD, first guess at the structure, which DFT may not use (14 atoms): 17 s on 4 vCPUs (Intel Xeon).", "r²SCAN+rVV10 single point (14 atoms, 24 k-points, spin-polarised): 29 s on 4 vCPUs (AMD EPYC).", "r²SCAN+rVV10 single point (14 atoms, 90 k-points): 11 s on 16 vCPUs (AMD EPYC).", "r²SCAN+rVV10 relaxation (14 atoms, 24 k-points, 6 steps): 12 s on 16 vCPUs (AMD EPYC).", "r²SCAN+rVV10 single point with band energies, 2 runs (14 atoms, 24 k-points): 9 s (bands at 17 k-points) and 15 s (bands at 76 k-points) on 16 vCPUs (AMD EPYC).", "Together these used 16 vCPU-minutes."]}}